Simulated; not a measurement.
{"formula": "Ag2HfTe3", "space_group": "C2/m", "property": "surface energy and band edges", "of": {"face": "(1 0 0)", "termination": "Ag, with Te at 0.82 Å beneath it as cut"}, "method": {"name": "r²SCAN+rVV10 on a slab, with HSE06 for the band edges that are marked so", "program": "dft", "known_error": "In our tests on ten faces, ionisation energies were on average 0.4 eV off in HSE06 and 0.8 in r²SCAN, and up to 1.1 and 1.7 too low (MgO), and seven faces' affinities 0.3 and 0.4 eV off on average, and up to 0.9 and 1.2; the surface energy is untested."}, "notes": ["The cut breaks 6.3 Ag–Te (2.87 Å) bonds per nm², besides 3.2 Ag–Ag (2.83 Å) contacts, for the two new faces together.", "The slab is bare and stoichiometric. A learned potential (PET-OMat) chose its cut and starting positions, from which r²SCAN+rVV10 relaxed it, with its middle held. A reconstruction may have been missed.", "The remaining notes are on the crystal's structure and ground state.", "r²SCAN+rVV10 puts Cu's and Ag's filled d levels too high, so such a compound's gap is typically 0.6 to 1.1 eV too narrow, and can close.", "With spin–orbit coupling a gap in r²SCAN+rVV10 is usually too narrow, so it needn't be nearer the real one than the gap without."], "values": {"surface_energy_J_per_m2": 0.4, "ionisation_energy_eV": 4.71, "electron_affinity_eV": 3.99, "ionisation_energy_hse06_eV": 4.87, "electron_affinity_hse06_eV": 3.81, "gap_at_face_eV": 0.72, "tensile_surface_stress_averaged_over_directions_N_per_m": -0.3, "outer_atoms_move_out_from_slab_middle_A": {"Ag": -0.32}}, "structure": {"cell": {"a": 20.942, "b": 4.199, "c": 7.515, "beta": 92.65}, "sites": [["Ag", "4i", 0.0392, 0, 0.1588], ["Ag", "4i", 0.2924, 0, 0.5482], ["Hf", "4i", 0.353, 0, 0.9353], ["Te", "4i", 0.0976, 0, 0.8335], ["Te", "4i", 0.2426, 0, 0.1958], ["Te", "4i", 0.4217, 0, 0.627]], "relaxed_in": "r²SCAN+rVV10", "starting_structure": "a calculated one, made by putting other elements into a structure from the Materials Project or the Crystallography Open Database and relaxing it with the learned potential PET-OMat", "slab": {"atoms": 36, "thickness_A": 31.4, "surface_cell": {"a": 4.2, "b": 7.51, "gamma": 90.0}}}, "ground_state": {"method": "r²SCAN+rVV10", "program": "dft", "energy_above_hull_meV_per_atom": 23, "magnetic_order": "none"}, "notes_on_the_results": {"notes": ["The values leave out spin–orbit coupling, which takes the crystal's gap from 0.72 to 0.59 eV, and can move both band edges."]}, "run_times": {"this_property": ["The learned potential PET-OMat, first guess at the structure, which DFT may not use (12 atoms): 11 s on 4 vCPUs (AMD EPYC).", "The learned potential PET-OMat, screening and relaxations of candidate slabs, 3 runs (at most 128 atoms): from 31 s (1 face) to 3.8 min (15 faces) on 16 vCPUs, summing to 5.2 min.", "r²SCAN+rVV10 relaxation in a fixed cell (24 atoms, 12 k-points, cell with vacuum, 5 steps): 6.5 min on 4 vCPUs (AMD EPYC 7R43).", "r²SCAN+rVV10 relaxation in a fixed cell, 5 runs (cell with vacuum): from 28 s (24 atoms, 18 k-points, 5 steps) to 5.4 min (60 atoms, 12 k-points, 5 steps) on 16 vCPUs, summing to 8.2 min.", "r²SCAN+rVV10 single point, 4 runs: from 24 s (12 atoms, 112 k-points) to 93 s (24 atoms, 21 k-points, cell with vacuum) on 4 vCPUs, summing to 4.5 min.", "r²SCAN+rVV10 single point, 8 runs: from 8 s (12 atoms, 112 k-points) to 2.1 min (60 atoms, 14 k-points, cell with vacuum) on 16 vCPUs, summing to 5.8 min.", "r²SCAN+rVV10 single point with band energies, 3 runs (cell with vacuum): from 97 s (60 atoms, 14 k-points, bands at 14 k-points) to 3.4 min (36 atoms, 21 k-points, bands at 24 k-points) on 16 vCPUs, summing to 7.0 min.", "r²SCAN+rVV10 single point with band energies, 2 runs (12 atoms, 64 k-points, bands at 1 k-point): 19 to 20 s each on 4 vCPUs (Intel Xeon).", "HSE06 single point with band energies (12 atoms, 64 k-points, bands at 4 k-points): 36 s on 16 vCPUs (AMD EPYC).", "HSE06 single point, 4 runs: from 40 s (12 atoms, 64 k-points) to 2.8 min (24 atoms, 12 k-points, cell with vacuum) on 16 vCPUs, summing to 6.7 min.", "Together these used 9.7 vCPU-hours.", "These runs were for 3 cuts of its faces together."]}}